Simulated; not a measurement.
{"formula": "C16H17N3O3", "space_group": "P-1", "property": "Bader charges", "method": {"name": "r²SCAN+rVV10, with Bader's analysis of the density", "program": "our DFT code", "known_error": "In our tests on over 100 crystals, our DFT code's and VASP's mean charges of an element differed by 0.01 e in the median, and by about 0.3 e at most, in perchlorates, where our DFT code's match a calculation with all the electrons."}, "notes": ["Sites are numbered by element in the order of the structure's list, and are given only where an element's atoms differ by 0.05 e or more.", "A Bader charge is not an oxidation state: in a salt it's usually smaller, and in an alloy it also counts how the atoms share the space.", "Our own script averages the atoms' charges, and gives any maximum of the density on a bond between two like atoms of a non-metal or metalloid to those atoms.", "The remaining notes are on the crystal's structure and ground state.", "In a crystal of molecules, the gap in r²SCAN+rVV10 was typically 35 to 45% narrower than by G₀W₀ in our tests."], "structure": {"cell": {"a": 5.353, "b": 8.374, "c": 16.375, "alpha": 95.36, "beta": 96.63, "gamma": 90.99}, "sites": [["C", "2i", 0.0291, 0.19, 0.0724], ["C", "2i", 0.1128, 0.7647, 0.7935], ["C", "2i", 0.084, 0.1463, 0.2407], ["C", "2i", 0.1396, 0.7416, 0.8768], ["C", "2i", 0.103, 0.1316, 0.3318], ["C", "2i", 0.2245, 0.1002, 0.1059], ["C", "2i", 0.2098, 0.7129, 0.4989], ["C", "2i", 0.2348, 0.2768, 0.7816], ["C", "2i", 0.2533, 0.0788, 0.1898], ["C", "2i", 0.2637, 0.2322, 0.8618], ["C", "2i", 0.3177, 0.5996, 0.4372], ["C", "2i", 0.3615, 0.5992, 0.1068], ["C", "2i", 0.3791, 0.4272, 0.6694], ["C", "2i", 0.3887, 0.556, 0.1872], ["C", "2i", 0.4084, 0.3828, 0.7567], ["C", "2i", 0.4646, 0.2948, 0.9177], ["H", "2i", 0.0573, 0.9362, 0.6517], ["H", "2i", -0.0079, 0.7931, 0.9929], ["H", "2i", 0.0491, 0.7743, 0.4701], ["H", "2i", 0.0764, 0.2295, 0.7382], ["H", "2i", 0.114, 0.2501, 0.3658], ["H", "2i", 0.1437, 0.6414, 0.5445], ["H", "2i", 0.1286, 0.1482, 0.88], ["H", "2i", 0.2465, 0.7127, 0.7544], ["H", "2i", 0.1843, 0.4079, 0.6411], ["H", "2i", 0.2049, 0.5494, 0.0634], ["H", "2i", 0.2911, 0.6688, 0.9011], ["H", "2i", 0.2527, 0.4734, 0.2062], ["H", "2i", 0.3567, 0.0457, 0.0669], ["H", "2i", 0.3483, 0.8039, 0.5283], ["H", "2i", 0.4078, 0.0092, 0.215], ["H", "2i", 0.4365, 0.5516, 0.6655], ["H", "2i", 0.4851, 0.2613, 0.9805], ["O", "2i", 0.2899, 0.4539, 0.4331], ["O", "2i", 0.3038, 0.1033, 0.5854], ["O", "2i", 0.3316, 0.059, 0.3635], ["N", "2i", 0.2922, 0.8972, 0.3542], ["N", "2i", 0.4554, 0.6649, 0.3813], ["N", "2i", 0.4903, 0.832, 0.3854]], "relaxed_in": "r²SCAN+rVV10", "starting_structure": "a measured one from the Crystallography Open Database"}, "values": {"mean_charges_e": {"C": 0.1, "H": 0.07, "O": -0.82, "N": -0.12}, "charges_of_unlike_sites_e": {"C1": -0.05, "C2": -0.05, "C3": -0.04, "C4": -0.04, "C5": 0.41, "C6": -0.04, "C7": -0.06, "C8": -0.05, "C9": -0.04, "C10": -0.04, "C11": 1.47, "C12": -0.04, "C13": 0.34, "C14": -0.04, "C15": -0.03, "C16": -0.05, "H1": 0.1, "H2": 0.05, "H3": 0.1, "H4": 0.08, "H5": 0.12, "H6": 0.06, "H7": 0.06, "H8": 0.04, "H9": 0.05, "H10": 0.04, "H11": 0.05, "H12": 0.06, "H13": 0.04, "H14": 0.09, "H15": 0.07, "H16": 0.09, "H17": 0.04, "O1": -1.24, "O2": -0.52, "O3": -0.69, "N1": 0.14, "N2": -0.83, "N3": 0.33}, "mean_basin_volumes_Å3": {"C": 10.7, "H": 6.6, "O": 15.9, "N": 9.6}}, "ground_state": {"method": "r²SCAN+rVV10", "program": "our DFT code", "energy_above_hull_meV_per_atom": 318, "magnetic_order": "none"}, "notes_on_the_results": {"notes": ["The remaining notes are on the crystal's structure and ground state.", "Its volume ends 5% smaller than in the measured structure from which it began. The calculation leaves out thermal and zero-point expansion."]}, "run_times": {"this_property": ["Our DFT code, r²SCAN+rVV10 single point with Bader charges (78 atoms, 60 k-points): 65 s on 16 vCPUs (Intel Xeon)."]}}